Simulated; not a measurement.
{"property": "core-level binding energies and their shifts (XPS)", "surface": "Si₀.₅Ge₀.₅(100)-(2×1), with one H on each dimer atom", "species": "H2O2 (hydrogen peroxide), after a reaction on the surface. It is split into 2 × OH (bonded to the surface's Si). Within the adsorbate 1 O–O bond opened. Within the slab 1 Ge–Si and 1 Si–H bonds opened and 1 Ge–H bond formed.", "structure_from": "r²SCAN+rVV10 in our DFT code relaxed it, after a search with a learned potential. That search was for the whole adsorbate and met this product on the way, so other products may lie lower, and the barrier to it wasn't calculated. In that functional it lies at -5.35 eV from the clean slab and the free adsorbate.", "series": ["Core levels of the products of the adsorption of oxidants on Si₀.₅Ge₀.₅(100)-(2×1), with one H on each dimer atom, changing the oxidant", "Core levels of the products of the adsorption of H2O2 on Si₀.₅Ge₀.₅(100), changing how the surface is ended"], "slab": "The slab was cut from the bulk crystal, with 7 atomic layers and an H-capped back. The lowest 2 layers and their H are held. Here its cell has 28 Si, 28 Ge, 26 H and 2 O in all, on 1.22 nm², which makes 0.82 of the added species per nm². The alloy is one random arrangement, with each layer half Ge and every dimer Si–Ge, whereas Ge gathers at a real face.", "definition": "A binding energy is the energy that takes one electron out of that atom's core shell, with the other electrons relaxed and the nuclei held, as in the main line of an X-ray photoelectron spectrum (XPS). It counts from the clean face's vacuum level, with the substrate's own lines held where they are on the clean face, as spectra are aligned in practice. A measured spectrum counts from the sample's Fermi level, and so lies several eV lower, so it's the distances between the lines here, the substrate's included, that compare with one. A shift is this line less the other, so that a positive one is a higher binding energy. Its initial-state part is the change in the depth of the shell's Kohn–Sham level without a hole, and its final-state part is the rest, which is negative where the hole is better screened. Satellites, multiplets and vibrations are left out.", "method": "Plane-wave PAW DFT in VASP 6.6.1, in r²SCAN, HSE06 and PBEsol, all on that one structure, with a cutoff of 450 eV, real-space projectors, Gaussian smearing of 0.05 eV, a shifted 2×2 mesh, and the Coulomb kernel cut off across the vacuum. The PAW files are Si_GW, Ge_d, H and O. Each energy is the difference of two self-consistent total energies, with and without the hole (ΔSCF). The hole is spherical and has no spin, and the rest of the core is frozen. The runs have no spin. The electron leaves the slab. Our own classical correction turns the thin slab, with a hole in every cell, into a thick solid with one hole. It treats the hole as a charge in a layered dielectric (after Komsa and Pasquarello, Phys. Rev. Lett. 110, 095505, 2013), whose permittivity is the slab's own answer to a field in r²SCAN. With a hole the bands' fillings are held, with few or no empty bands, so VASP's warnings of too few bands and of their order are expected. The energy is minimised until a step gains under 3 meV, or for at most 16 steps (twice, if those still gain over 30), in PBEsol from the ground state's orbitals, and then in each other functional from the last one's. That aims at the state which grows out of the ground state, though where the hole pulls an empty level down, electrons can drift into it. Ge's 3d shell is in the valence, so a hole in its 3p shell stands in for one in 3d. HSE06 took one point of that mesh, plus r²SCAN's change from there to the whole mesh. Charges are Bader's, from critic2, and count the hole's own. They're only a rough guide to a shift, since a hole makes its atom's basin swell, and the border between two atoms of one element moves easily. So a species' gain of Bader electrons overstates what the hole draws from the slab, most of all where its atom is bonded to the surface. A bond here is a distance within about 0.4 Å of the sum of two covalent radii.", "scale": "The calculation gives only differences, so each functional is made to match one measured line of each element, which no shift depends on: O 1s at 539.9 eV in H2O gas (as given by Ozaki et al., 2016); Si 2p3/2 at 107.1 eV in SiH4 gas (our estimate from the 107.3 eV that Ozaki et al., 2016 give for Si 2p, which we take for the doublet's centre); Ge 3d5/2 at 36.85 eV in GeH4 gas (our estimate from the unresolved doublet's 36.9 eV in Perry and Jolly, 1973, on a later calibration).", "known_errors": "Our lab check was on bare and ended faces of Si, Ge, diamond and SiC, small organic molecules on Si and Ge, and bare III–V faces. r²SCAN missed 31 measured shifts between two lines of one element in one sample by 0.12 eV on average, or 25% of their mean size (HSE06 by 0.12 eV and PBEsol by 0.14 eV), and by 0.6 at most, and had the right sign in 24 of the 25 of 0.2 eV or more. It missed 6 distances between lines of unlike elements by 0.17 eV on average, or 0.06% (HSE06 by 0.16 eV and PBEsol by 0.24 eV), and by 0.3 at most. In a change of those from one species or surface to another it missed by 0.23 eV, or 25% of the changes' mean size. That met our own marks. On the molecules by which we chose the PAW files, r²SCAN's shifts differed on average from those of all-electron PySCF, whose whole core relaxes, by 0.03 eV for O (2%; 8 molecules; 0.05 eV in the final-state part alone), 0.18 eV for Si (7%; 6 molecules; 0.11 eV in the final-state part alone) and 0.04 eV for Ge (1%; 5 molecules; 0.10 eV in the final-state part alone). In tests on a few insulators and semiconductors, a line moved by 0.03 eV on average and 0.16 at most with the holes twice as far apart, at the same coverage (21 holes, in PBEsol); by 0.03 eV on average and 0.10 at most with a thicker slab (9 holes, in PBEsol); by 0.01 eV on average and 0.08 at most with a finer k-mesh (15 holes, in PBEsol); by 0.03 eV on average and 0.13 at most with a cutoff of 600 eV and exact projectors (9 holes, in r²SCAN). Between our thin slabs of one compound, the distance of the substrate's own lines from each other varies by up to about 0.4 eV (0.7 in SrTiO₃). No shift of a surface species from a free molecule was checked against measurements, and such a one also has the error of the face's vacuum level. The lines are for this coverage, and include the field of the species in the other cells. In three PBEsol tests outside metals, a quarter of the coverage moved a line by 0.14 to 0.37 eV, or 14 to 27% of the species' change to the vacuum level. A line also depends on its structure: bonds 0.02 Å shorter moved one molecule's Hf 4f by 0.22 eV.", "substrate": {"about": "Its own lines are of a hole on one atom near the clean slab's middle, which is only 4 Å under its outermost atoms, moved by their initial-state shifts to the mean of that element's atoms there.", "binding_energy_eV": {"Si 2p3/2": {"r²SCAN": 103.95, "HSE06": 104.0, "PBEsol": 104.08}, "Ge 3d5/2": {"r²SCAN": 33.63, "HSE06": 33.68, "PBEsol": 33.69}}, "standard_deviation_of_those_atoms'_levels_in_r²SCAN_eV": {"Si": 0.18, "Ge": 0.12}, "electronic_permittivity_in_the_slab's_middle_in_r²SCAN": 12.2, "change_of_the_vacuum_level_from_the_clean_face's_in_r²SCAN_eV": -0.07}, "lines": [{"line": "O 1s", "atom": "O1", "which_is": "O in OH, bonded to H, and to Si of the surface", "atoms_like_it_with_itself": 2, "bond_lengths_ang": {"H": [0.97], "surface Si": [1.64]}, "height_over_the_clean_face's_outermost_heavy_atom_ang": 1.4, "binding_energy_eV": {"r²SCAN": 536.68, "HSE06": 536.61, "PBEsol": 536.62}, "shifts": [{"from": "free H2O2's O bonded to H and O", "eV": {"r²SCAN": -4.2, "HSE06": -4.28, "PBEsol": -4.35}, "initial-state_part_in_r²SCAN_eV": -1.3, "final-state_part_in_r²SCAN_eV": -2.9}], "in_r²SCAN": {"bader_charge_without_and_with_the_hole_e": [-1.49, -0.88], "species'_gain_of_bader_electrons_with_the_hole": 0.24, "range_of_the_like_atoms'_initial-state_shifts_from_this_one_eV": [0.0, 0.07], "correction_for_the_hole's_images_already_included_eV": 2.48}}, {"line": "Si 2p3/2", "atom": "Si2", "which_is": "surface Si bonded to Si and Ge, and to 2 O of the species", "atoms_like_it_with_itself": 1, "bond_lengths_ang": {"Si": [2.36], "Ge": [2.4], "species O": [1.64, 1.65]}, "height_over_the_clean_face's_outermost_heavy_atom_ang": 0.1, "binding_energy_eV": {"r²SCAN": 105.53, "HSE06": 105.56, "PBEsol": 105.47}, "shifts": [{"from": "the substrate's own line", "eV": {"r²SCAN": 1.57, "HSE06": 1.56, "PBEsol": 1.39}, "initial-state_part_in_r²SCAN_eV": 0.72, "final-state_part_in_r²SCAN_eV": 0.85}], "in_r²SCAN": {"bader_charge_without_and_with_the_hole_e": [1.84, 1.17], "correction_for_the_hole's_images_already_included_eV": 2.28}}, {"line": "Ge 3d5/2", "atom": "Ge3", "which_is": "surface Ge bonded to 2 H and 2 Ge", "atoms_like_it_with_itself": 1, "bond_lengths_ang": {"H": [1.54, 1.54], "Ge": [2.43, 2.43]}, "height_over_the_clean_face's_outermost_heavy_atom_ang": 0.1, "binding_energy_eV": {"r²SCAN": 34.24, "HSE06": 34.28, "PBEsol": 34.23}, "shifts": [{"from": "the substrate's own line", "eV": {"r²SCAN": 0.6, "HSE06": 0.59, "PBEsol": 0.55}, "initial-state_part_in_r²SCAN_eV": 0.22, "final-state_part_in_r²SCAN_eV": 0.38}], "in_r²SCAN": {"bader_charge_without_and_with_the_hole_e": [0.57, 0.39], "correction_for_the_hole's_images_already_included_eV": 2.28}}], "agreement_of_the_functionals": {"shifts_whose_sign_they_agree_on": 3, "shifts_whose_sign_they_disagree_on": 0, "their_mean_span": "0.13 eV, or 6% of the shifts' mean size"}, "clean_face's_top_atoms'_binding_energies_in_r²SCAN_eV": ["Ge bonded to H, 2 Ge and Si, 0.0 Å deep: 33.85", "Si bonded to H and 3 Ge, 0.0 Å deep: 104.17", "Ge bonded to H, 2 Si and Ge, 0.0 Å deep: 33.84", "Ge bonded to H and 3 Si, 0.0 Å deep: 33.86", "Si bonded to H, Si and 2 Ge, 0.1 Å deep: 104.14", "Si bonded to H, 2 Si and Ge, 0.1 Å deep: 104.13", "Ge bonded to Si and 3 Ge, 1.2 Å deep: 33.63", "Si bonded to Si and 3 Ge, 1.3 Å deep: 103.95"], "structure": {"about": "In Å, with z along the outward normal. The atoms with lines are numbered, and the rest of the species and the slab's nearest atoms follow.", "cell_ang": [[11.067, 0.0, 0.0], [0.0, 11.067, 0.0], [0.0, 0.0, 21.0]], "atoms": ["O1 0.00 0.00 0.00", "Si2 -0.66 0.65 -1.35", "Ge3 2.33 -2.45 -1.39", "O -1.67 1.82 -0.78", "H 0.60 -0.75 -0.07", "H -2.09 1.65 0.07", "H 1.82 -1.87 -0.05", "H 3.38 -3.48 -0.94", "Si 0.80 1.85 -2.76", "Ge -1.96 -0.92 -2.63", "Ge 0.68 -3.66 -2.68", "Ge 3.52 -0.82 -2.75", "H -3.59 3.58 -0.02", "Ge -3.92 3.86 -1.49", "Si -2.09 4.74 -2.77"]}, "run_times": ["the ground state of a slab in VASP, in PBEsol and then r²SCAN, with its answer to a field (84 atoms): 938 s on 16 vCPUs (AMD EPYC).", "the ground state of a slab in VASP, in PBEsol and then r²SCAN and then HSE06 (84 atoms): 1,115 s on 16 vCPUs (AMD EPYC).", "a core hole of a slab in VASP, in PBEsol and then r²SCAN, 3 runs (84 atoms): 290 to 442 s each on 16 vCPUs (AMD EPYC, Intel Xeon).", "a core hole of a slab in VASP, in PBEsol and then r²SCAN and then HSE06, 3 runs (84 atoms): 475 to 931 s each on 16 vCPUs (AMD EPYC, Intel Xeon)."]}